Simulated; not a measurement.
{"formula": "Sc2ZnAs", "space_group": "Amm2", "property": "electric field gradients and quadrupole couplings", "method": {"name": "r²SCAN", "program": "dft", "known_error": "In our tests on 74 crystals, 83 quadrupole couplings of various elements lay typically 10% from the measured ones, and within 25% four times in five, though small ones can be far off."}, "notes": ["The gradients are for atoms at rest. Vzz is the tensor's principal value of largest size. A coupling is the size of eQVzz/h, for the isotope's tabulated quadrupole moment Q (Stone, IAEA, INDC(NDS)-0833, 2021). A site's number counts its element's sites in the structure's order."], "caution": "Some of these results are doubtful; see the notes after them.", "structure": {"cell": {"a": 3.807, "b": 3.917, "c": 10.177}, "sites": [["Sc", "2a", 0, 0, 0], ["Sc", "2b", 0.5, 0, 0.2833], ["Zn", "2a", 0, 0, 0.7293], ["As", "2b", 0.5, 0, 0.5583]], "relaxed_in": "r²SCAN", "starting_structure": "a calculated one from the Alexandria database"}, "values": {"sites": {"Sc1": {"Vzz_1e21_V_per_m2": -2.06, "asymmetry": 0.04, "isotope": "45Sc", "quadrupole_coupling_size_MHz": 11.0, "highest_NQR_line_MHz": 2.35}, "Sc2": {"Vzz_1e21_V_per_m2": -1.96, "asymmetry": 0.88, "isotope": "45Sc", "quadrupole_coupling_size_MHz": 10.4, "highest_NQR_line_MHz": 2.05}, "Zn": {"Vzz_1e21_V_per_m2": 3.49, "asymmetry": 0.63, "isotope": "67Zn", "quadrupole_coupling_size_MHz": 10.3, "highest_NQR_line_MHz": 2.9}, "As": {"Vzz_1e21_V_per_m2": -5.24, "asymmetry": 0.76, "Vzz_axis": "along b", "isotope": "75As", "quadrupole_coupling_size_MHz": 39.4, "highest_NQR_line_MHz": 21.5}}}, "ground_state": {"method": "r²SCAN", "program": "dft", "energy_above_hull_meV_per_atom": 102, "magnetic_order": "none"}, "notes_on_the_results": {"notes": ["By Löwdin's projections, As's p orbital along the axis of Vzz holds 1.43 electrons, and the two across it 1.42 each on average. These counts move charge from anions to cations, so they compare only between sites with like neighbours, and to about 0.03 electron. In our tests an imbalance of under 0.2 electron followed the gradient poorly.", "At Sc1, Sc2 and Zn, a coarser mesh of k-points may change the gradient by up to a quarter, or by 0.04 × 10²¹ V/m² where it is small.", "Where the asymmetry is near 1, Vzz's sign and axis say little."]}, "run_times": {"this_property": ["r²SCAN single point with electric field gradients, 2 runs (4 atoms): 29 s (5,400 k-points) and 58 s (13,440 k-points) on 16 vCPUs (Intel Xeon).", "r²SCAN single point (4 atoms, 2,880 k-points): 1.8 min on 4 vCPUs (Intel Xeon).", "Together these used 31 vCPU-minutes."]}}